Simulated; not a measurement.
{"formula": "Ba2B6O9(OH)4", "space_group": "P2_1", "property": "relaxed structure and ground state", "method": {"name": "r²SCAN0", "program": "dft", "in_general": "The crystal is relaxed with density functional theory in a plane-wave PAW code, using r²SCAN0, a hybrid of r²SCAN with a quarter of exact exchange, with spin. DFT starts from a learned potential's guess (PET-MAD or PET-OMat) where that lies near the starting structure, and from the starting structure too where the guess goes far. A few collinear magnetic orders are tried wherever a moment survives, and the relaxation keeps the starting symmetry unless such an order lowers it. All this is at 0 K, for perfectly ordered crystals, without zero-point energy, spin–orbit coupling, a Hubbard U or long-range dispersion forces. Here r²SCAN relaxes each crystal first and searches its magnetic orders. r²SCAN0 then relaxes it again on a coarser k-mesh, and its energy is corrected to the usual mesh by the change that r²SCAN shows between the two. In HSE06, where we tested it, that leaves an error of about 2 meV per atom in an insulator, and up to 20 in a metal. Where both functionals give a crystal no moments and a gap of over 0.15 eV, and r²SCAN shows that the coarser mesh displaces its structure, that is corrected in the same way."}, "values": {"volume_Å3_per_atom": 9.8, "density_g_per_cm3": 3.74, "formation_energy_eV_per_atom": -2.49, "band_gap_eV": 8.37, "least_direct_gap_eV": 8.37, "magnetic_order": "none"}, "structure": {"cell": {"a": 6.809, "b": 8.677, "c": 8.441, "beta": 100.71}, "sites": [["Ba", "2a", 0.1951, 0, 0.2821], ["Ba", "2a", 0.2453, 0.1399, 0.7639], ["H", "2a", 0.1829, 0.8022, 0.6048], ["H", "2a", 0.322, 0.5477, 0.7386], ["H", "2a", 0.3792, 0.8392, 0.0061], ["H", "2a", 0.4421, 0.2686, 0.2104], ["B", "2a", 0.072, 0.3546, 0.0573], ["B", "2a", 0.096, 0.3641, 0.3664], ["B", "2a", 0.1401, 0.6344, 0.0526], ["B", "2a", 0.3555, 0.5699, 0.4087], ["B", "2a", 0.3664, 0.4632, 0.9639], ["B", "2a", 0.4576, 0.2938, 0.4528], ["O", "2a", 0.0085, 0.5159, 0.0343], ["O", "2a", 0.0381, 0.2948, 0.2075], ["O", "2a", 0.063, 0.7747, 0.0789], ["O", "2a", 0.0818, 0.8742, 0.558], ["O", "2a", 0.1629, 0.5272, 0.3608], ["O", "2a", 0.2508, 0.271, 0.4653], ["O", "2a", 0.2668, 0.4653, 0.7929], ["O", "2a", 0.2796, 0.3373, 0.0388], ["O", "2a", 0.3345, 0.6134, 0.0412], ["O", "2a", 0.4094, 0.723, 0.4078], ["O", "2a", 0.418, 0.9459, 0.017], ["O", "2a", 0.4883, 0.7211, 0.6902], ["O", "2a", 0.4975, 0.9619, 0.548]], "relaxed_in": "r²SCAN0", "starting_structure": "a measured one from the Crystallography Open Database", "before_relaxation": {"space_group": "P2_1", "cell": {"a": 6.828, "b": 8.706, "c": 8.441, "beta": 100.61}, "sites": [["Ba", "2a", 0.1963, 0, 0.2814], ["Ba", "2a", 0.2455, 0.1389, 0.7632], ["H", "2a", 0.159, 0.8218, 0.624], ["H", "2a", 0.297, 0.5288, 0.727], ["H", "2a", 0.3889, 0.854, 0.0228], ["H", "2a", 0.462, 0.2608, 0.221], ["B", "2a", 0.0717, 0.3537, 0.0576], ["B", "2a", 0.0959, 0.362, 0.3684], ["B", "2a", 0.1409, 0.6327, 0.0528], ["B", "2a", 0.3545, 0.5709, 0.4089], ["B", "2a", 0.3665, 0.4606, 0.962], ["B", "2a", 0.4591, 0.2935, 0.4518], ["O", "2a", 0.0081, 0.5165, 0.034], ["O", "2a", 0.0356, 0.294, 0.2084], ["O", "2a", 0.0648, 0.7745, 0.0808], ["O", "2a", 0.0788, 0.8725, 0.5539], ["O", "2a", 0.1614, 0.5272, 0.3617], ["O", "2a", 0.2514, 0.2695, 0.4657], ["O", "2a", 0.2666, 0.463, 0.7915], ["O", "2a", 0.2794, 0.3351, 0.0388], ["O", "2a", 0.3353, 0.6125, 0.0419], ["O", "2a", 0.4078, 0.7248, 0.4072], ["O", "2a", 0.4179, 0.9449, 0.0167], ["O", "2a", 0.4869, 0.7213, 0.6898], ["O", "2a", 0.4963, 0.963, 0.5476]]}}, "measured": ["Measured at an unlisted temperature: a = 6.828 Å, b = 8.706 Å, c = 8.441 Å and β = 100.61° (Wang et al., Inorganic Chemistry, 2012; COD 4328246). The relaxed volume is 0.6% smaller. In the measured cell, the relaxed fractional coordinates put every atom but H within 0.04 Å of its measured place, and every H within 0.31 Å. A measured place of H is often rough, above all where it was found with X-rays, which hardly see H and put it too near the atom that it is bonded to."], "notes_on_the_results": {"notes": ["Relaxed Ba₂B₆O₉(OH)₄: space group P2_1, 50 atoms in the primitive cell, 9.80 Å³ per atom, 3.74 g/cm³", "Neighbours: Ba1 has 10 O at 2.65 to 3.11 Å [1 more O at 3.68 Å]. Ba2 has 11 O at 2.77 to 3.13 Å [1 more O at 3.59 Å]. H1 and H3 have 1 O at 0.96 Å, and face 1 O at 2.01 to 2.19 Å (O–H···O 156 to 166°). H2 and H4 have 1 O at 0.96 to 0.98 Å, and face 1 O at 1.76 to 1.97 Å (O–H···O 163 to 170°). B1, B2, B5 and B6 have 4 O at 1.43 to 1.50 Å. B3 and B4 have 3 O at 1.35 to 1.38 Å. O1, O3, O6 and O10 have 2 B at 1.35 to 1.50 Å (119 to 122° apart) and 2 Ba at 2.65 to 3.07 Å. O2, O5, O8 and O9 have 2 B at 1.35 to 1.49 Å (112 to 127° apart) and 1 Ba at 2.80 to 3.03 Å. O4, O7 and O11 have 1 H at 0.96 Å, 1 B at 1.45 to 1.48 Å and 2 Ba at 2.80 to 3.11 Å. O12 has 1 H at 0.98 Å, 1 B at 1.47 Å and 1 Ba at 2.86 Å. O13 has 2 B at 1.37 and 1.49 Å (122° apart) and 2 Ba at 2.77 and 3.13 Å. The shortest Ba–B distance is 3.29 Å.", "DFT ends in this structure both from the starting structure and from a learned potential's guess. Those two relaxations were in r²SCAN, from whose result r²SCAN0 went on.", "Formation energy: −2.490 eV per atom, from bcc Ba (space group Im-3m), H₂ molecules, α-rhombohedral B (space group R-3m) and O₂ molecules.", "Magnetism: no moments.", "r²SCAN had relaxed the crystal to 9.93 Å³ per atom.", "Band gap (r²SCAN0): 8.37 eV, direct, at Γ. On this structure r²SCAN's gap is 6.10 eV, and direct."]}, "run_times": {"this_calculation": ["The learned potential PET-MAD, first guess at the structure, which DFT may not use (50 atoms): 26 s on 4 vCPUs (AMD EPYC).", "r²SCAN single point, 4 runs (50 atoms): from 17 s (24 k-points, spin-polarised) to 82 s (90 k-points) on 16 vCPUs, summing to 3.3 min.", "r²SCAN single point (50 atoms, 8 k-points): 1.7 min on 4 vCPUs (Intel Xeon).", "r²SCAN relaxation, 2 runs (50 atoms): 13 s (12 k-points, 8 steps) and 30 s (24 k-points, 7 steps) on 16 vCPUs (AMD EPYC).", "r²SCAN0 relaxation (50 atoms, 8 k-points, 7 steps): 2.0 min on 16 vCPUs (Intel Xeon).", "r²SCAN single point with band energies, 2 runs (50 atoms, 24 k-points): 25 s (bands at 15 k-points) and 85 s (bands at 70 k-points) on 16 vCPUs (Intel Xeon).", "r²SCAN0 single point with band energies (50 atoms, 12 k-points, bands at 1 k-point): 44 s on 16 vCPUs (AMD EPYC).", "Together these used 2.4 vCPU-hours."]}}